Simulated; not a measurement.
{"formula": "W2O3(PO4)2", "space_group": "Pnnm", "property": "orbital make-up of the electronic states", "method": {"name": "r²SCAN, with Löwdin's projections of the states", "program": "our DFT code", "known_error": "In our tests on 61 crystals, our DFT code and VASP agreed within 0.05 eV on a centre and 1 point on a share nine times in ten, but another choice of orbitals often changes a share by 10 to 60% of itself, and typically moves a centre by 0.1 eV, or by 0.3 for an early metal's d and 0.7 for a metal's p."}, "notes": ["Our DFT code projects the states on free atoms' orbitals, made orthogonal by Löwdin's method, and our own script averages over energy, so counts and shares are approximate.", "A shell's centre is the mean energy of the middle 80% of its filled states, over all its element's atoms, and its marks are the means around their 10% and 90% points. Its count includes its share of the bonds, so a formally empty shell has one too.", "What a shell has below the lowest energy that is counted, as in the 2s bands of N, O and F, is left out, so its count can be short.", "Energies are from the valence-band top, and states are counted down to −12 eV. A shell may have gaps between its marks, so its centre is a mean and needn't be a level. Weight in a distant band can pull a mark far out, and the centre too.", "The shares of the highest filled and the lowest empty state are means over any states that are degenerate with them. Those within 0.3 eV can differ, since a flatter band nearby can outweigh that state.", "The rest of the states lies in shells that aren't named, such as most elements' outer s, or in no orbital, as between the atoms. Most metals' empty p shells aren't projected on, so their neighbours' counts and shares take in part of that weight.", "These states are calculated without spin–orbit coupling, which would split W 5d.", "The remaining notes are on the crystal's structure and ground state.", "The gap in r²SCAN is typically 20 to 30% too narrow, by our tests."], "caution": "The crystal's structure or ground state is in some doubt; see the notes after the results.", "values": {"filled_shells": {"W 5d": {"electrons_per_atom": 3.1, "centre_eV": -4.26, "lower_mark_eV": -7.3, "upper_mark_eV": -1.9}, "P 3p": {"electrons_per_atom": 1.0, "centre_eV": -5.34, "lower_mark_eV": -7.0, "upper_mark_eV": -2.2}, "O 2p": {"electrons_per_atom": 4.9, "centre_eV": -2.81, "lower_mark_eV": -6.7, "upper_mark_eV": -0.5}}, "shares_within_0.3_eV_of_the_valence_band_top_percent": {"O 2p": 98, "the rest": 1}, "shares_within_0.3_eV_of_the_conduction_band_bottom_percent": {"W 5d": 71, "O 2p": 23, "P 3p": 3, "the rest": 3}, "shares_of_the_highest_filled_state_percent": {"O 2p": 99, "the rest": 1}, "shares_of_the_lowest_empty_state_percent": {"W 5d": 72, "O 2p": 21, "P 3p": 3, "the rest": 3}}, "structure": {"cell": {"a": 7.652, "b": 7.824, "c": 6.345}, "sites": [["W", "4g", 0.1821, 0.1598, 0], ["P", "4g", 0.3846, 0.7459, 0], ["O", "2a", 0, 0, 0], ["O", "4g", 0.061, 0.3398, 0], ["O", "4g", 0.3314, 0.9299, 0], ["O", "4g", 0.4136, 0.2708, 0], ["O", "8h", 0.1877, 0.1468, 0.3079]], "relaxed_in": "r²SCAN", "starting_structure": "a calculated one from the Materials Project"}, "ground_state": {"method": "r²SCAN", "program": "our DFT code", "energy_above_hull_meV_per_atom": 14, "magnetic_order": "none"}, "notes_on_the_results": {"notes": ["The remaining notes are on the crystal's structure and ground state.", "The crystal lies 14 meV per atom above another structure of this formula, one from the Materials Project in space group Pnma."]}, "run_times": {"this_property": ["Our DFT code, r²SCAN single point with density of states (30 atoms, 4×4×4 k-mesh, 504-point k-mesh for the density of states): 60 s on 16 vCPUs (Intel Xeon)."]}}